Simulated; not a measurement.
{"formula": "Sr2CrOsO6", "space_group": "R-3", "property": "band gap and magnetic moments under pressure", "method": {"name": "r²SCAN+U (U = 1 eV on Cr), from cells of slightly less and more volume with the shape and atoms relaxed, at 0 K", "program": "dft", "known_error": "In our tests of r²SCAN on nine mostly stiff crystals without moments, the gap's dE/d ln V was on average 1.0 eV from the measured one and its dE/dP 7 meV per GPa, though a soft crystal's error per GPa can be many times that, and those tests say nothing of a magnet's slopes."}, "notes": ["The slopes leave out spin–orbit coupling, which can change them.", "The remaining notes are on the crystal's structure and ground state.", "With spin–orbit coupling a gap in r²SCAN+U is usually too narrow, so it needn't be nearer the real one than the gap without.", "The magnetic orders were compared without spin–orbit coupling, which is strong on Os, and can change which is lowest.", "r²SCAN+U can choose the wrong magnetic order, or give one to a crystal that really has none."], "caution": "Some of these results are doubtful; see the notes after them.", "values": {"gap_slope_with_pressure_meV_per_GPa": null, "gap_slope_with_log_volume_eV": null, "least_direct_gap_slope_with_log_volume_eV": 0.94, "log_moment_slope_with_log_volume": 0.41, "hydrostatic_bulk_modulus_GPa": 184}, "structure": {"cell": {"a": 5.535, "c": 13.459}, "sites": [["Sr", "6c", 0, 0, 0.2499], ["Cr", "3a", 0, 0, 0], ["Os", "3b", 0, 0, 0.5], ["O", "18f", 0.001, 0.4666, 0.2498]], "relaxed_in": "r²SCAN+U (U = 1 eV on Cr)", "starting_structure": "a calculated one from the Materials Project"}, "ground_state": {"method": "r²SCAN+U", "program": "dft", "energy_above_hull_meV_per_atom": 0, "band_gap_eV": 1.03, "band_gap_with_spin_orbit_eV": 0.83, "magnetic_order": "ferrimagnetic"}, "notes_on_the_results": {"notes": ["With 2% less and more volume (steps of 0.02 in ln V), and the shape and atoms relaxed, in the same magnetic order, the pressure changes by +3.84 and −3.51 GPa, which is a bulk modulus of 184 GPa. Each 1% of volume changes a by 0.32% and c by 0.37%.", "The r²SCAN+U gap changes by −12 meV when squeezed and by −16 meV when stretched. Those make no single slope, as the bottom of the conduction bands moves to another k-point when squeezed. The squeezed side alone gives a dE/d ln V of 0.58 eV and the stretched side −0.78, and neither counts as a result.", "The least direct gap changes by −21 meV when squeezed and by +17 meV when stretched, so its dE/d ln V is 0.94 eV and its dE/dP is −5.1 meV per GPa.", "The integral of the spin density's size, which is 0.55 μB per atom, changes by −0.84% when squeezed and by +0.81% when stretched, so d ln m/d ln V is 0.41.", "Its elastic constants didn't settle whether the structure is mechanically stable, and these results are for it with its symmetry kept.", "A slope of under 1 eV in the volume is within the method's error, so even its sign is unsure.", "The remaining notes are on the crystal's structure and ground state.", "The crystal has moments on Os, which has no U, and in our tests on such compounds the gap in r²SCAN+U was typically a third of HSE06's."]}, "run_times": {"this_property": ["r²SCAN+U relaxation in a fixed cell, 5 runs (10 atoms, 7×7×7 k-mesh, spin-polarised): from 9 s (1 step) to 18 s (2 steps) on 16 vCPUs, summing to 64 s.", "r²SCAN+U single point with band energies, 3 runs (10 atoms, 7×7×7 k-mesh, spin-polarised): from 10 s (bands at 49 k-points) to 13 s (bands at 48 k-points) on 16 vCPUs (AMD EPYC), summing to 33 s.", "Together these used 26 vCPU-minutes."]}}